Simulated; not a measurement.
{"film": "amorphous In–Ga oxide (In:Ga = 1:5)", "defect": "one added H", "series": "Added H atoms in amorphous In–Ga oxide (In:Ga = 1:5), from site to site", "method": "Plane-wave PAW DFT in our DFT code, at the one k-point (¼, ¼, ¼) and at the film's own fixed lattice. r²SCAN found the structures, with the middle of a smooth cutoff at 330 eV in the searches and then at 540 eV. HSE06, DD-PBE0 and HISS are single points at those structures, at 510 eV. DD-PBE0 has 1/ε∞ = 0.298 of exact exchange, by the film's calculated ε∞, and HISS is a double range-separated hybrid. An even number of electrons was relaxed without spin, and then tested for a lower magnetic state in r²SCAN, but in the hybrids only at saddles with a narrow gap. \"HSE06, relaxed\" is no single point, but has each structure converged again in HSE06. At each charge DFT relaxed starting structures about the site, and for a full shell that stayed there a learned potential proposed more. The lowest form at the site was taken, which needn't be the lowest in the cell. Where hops were searched, it then settled, step by step, into any lower minimum that it reaches with its electrons kept, either over less than 0.2 eV or, if that minimum is no hop away, by a way no higher than its lowest hop. Values are for the settled form unless they say otherwise. H was searched throughout one sphere, of radius 3.5 Å about an O, so its forms lie at different places. At +1 it's a hydroxyl. At −1 it was searched as H⁻ on metal, and separately as a hydroxyl beside two electrons that metals trap within 4.2 Å of the H, and a level takes the lower of those in each method unless it says otherwise. That second search mostly began by drawing two metals together as the O between them made way. It had no learned potential, hops or settling, so how fast its form arises is unknown, and charge 0 wasn't started from it. A hop moves an O or H by over 1.5 Å to another site, or changes what an H is bonded to. It keeps any trapped electrons at every minimum and saddle on its way, and in r²SCAN has a barrier back of at least 0.15 eV. Its barrier is r²SCAN's highest saddle over the start, with no zero-point energy or correction for images. Where it has several, those within 0.1 eV of that one were tested too, and some lower ones, as where its prefactor is large. Its rate adds the waiting time over any of them that lengthens the wait by a quarter or more in some method. An untested one may still be the slowest. A rate is along that one way, and counts no time in any minimum but the start. A hop's end may fall further. A single hop may be undone, so these aren't the activation energies of diffusion. Climbing-image nudged elastic bands (NEBs) ran towards the likeliest neighbouring minima. A saddle was sought at each hump, and any that converged was relaxed down both sides, until saddles, or NEBs with no hump, joined the two ends, or a few rounds had run. The lowest hops found are given, with each sort of end in turn. Rates are from harmonic transition-state theory with quantum modes and no thermal expansion, times Skodje and Truhlar's tunnelling factor for a parabolic barrier. A prefactor is one saddle's rate divided by exp(−barrier/kT), so it includes the zero-point energy, which the barrier leaves out. Every method's rate has r²SCAN's prefactor, in which any other mode within 15 cm⁻¹ of zero counts as 15. The modes are the whole cell's, at the lower cutoff. Structures and charges are r²SCAN's. In, Ga and Zn count as bonded to O within 2.65, 2.35 and 2.5 Å, and to H within 2.45, 2.2 and 2.25. A bond to O is broken or made if it passes that by 0.15 Å on both sides. Coordinates are in Å from the O, the vacant site, the H or the middle of two H.", "film's_making": "The film is modelled by 8 cubic, periodic and stoichiometric cells of 180 atoms, with no surface and no hydrogen of their own. A learned potential cooled each from a melt, at 10 K/ps from 1,900 to 700 K, at no pressure. r²SCAN relaxed the cells to zero pressure, though a cube keeps a shear stress of about 1 GPa, and aged them: it put a vacancy (neutral, and +2) or a proton at each O, or a hydride beside each metal atom, relaxed, undid that and relaxed again, and kept any form that was over 0.04 eV lower with no O–O or metal–metal bond. A wider search can still find lower ones. A sputtered or ALD film isn't made so, and its structure may differ.", "known_errors": "At 34 sites r²SCAN's search was repeated with twice the effort and another seed. Of their 50 lowest barriers, 37 stayed within 0.05 eV. The rest moved by a median of 24%, and three several-fold, mostly as the defect began in another form. At the full cutoff and with opposite finite differences, 12 hops' r²SCAN prefactors moved by 0.08 of a decade (root mean square; 20%), but the harmonic approximation itself wasn't tested. Converged again in cells eight times as large, in r²SCAN at the lower cutoff, 61 barriers moved by 0.10 eV (root mean square; 12% of their mean), and most where the defect rearranges the film widely. Nine more had saddles whose filled level lay over r²SCAN's conduction edge or within 0.3 eV of it, and at least four of those ionised. Even with their electrons kept at the defect, the nine fell by 25% on average (17% in HSE06 at those structures), and two by over 75%. At the same structures, 31 r²SCAN barriers differed in VASP by 0.05 eV (root mean square; 6%). Against the RPA at the same structures, 36 barriers of defects with H were on average 12% lower in r²SCAN, and 7 to 8% in HSE06 and DD-PBE0, while HISS's scattered by 12%. For 24 of bare vacancies, the root mean square difference was 5% in HSE06 and DD-PBE0, 10% in r²SCAN and 14% in HISS. ", "lab_check": "We found no measurement of single hops in a film, or of H⁻'s, so only H⁺'s long-range diffusion was tested. For H⁺ in crystalline In₂O₃, HSE06's diffusivity at 450 °C was 6 times the measured one, within our bar of 30 times, but its activation energy was 44% (0.21 eV) too high, which misses our bar of 25%. In amorphous InGaZnO₄, HSE06's diffusivity (a geometric mean of eight cells) was off from four measured ones by a factor of 12 (from the logarithms' root mean square), within the bar of 30, being about 12 times too low at 100 °C and 19 times too high at 400. Its activation energy was 54% (0.44 eV) over the slope through those four, which misses the bar of 25%, and the other methods' were 46 to 68% over. The search was widened after the first comparison, in which HSE06 had a factor of 14 and 61%. The four are from one study, by way of a later paper's figure, of films rich in H whose ratio we took to be 1:1:1, and don't lie on one line: deuterium's slope up to 200 °C is 0.89 eV, and H's from 300 °C is 1.29. In crystalline ZnO, where we set no bar as measured slopes disagree, HSE06's diffusivity at 300 °C was about 85 times two measured ones, which traps may lower. Models of films' anneals and transistors' drift that were built on like calculations have missed their tests against measurements.", "cell": {"atoms": "In12 Ga60 O108", "side_Å": 13.06, "film's_density_g/cm³": 5.5}, "site": "cell 3, site 95, an O that was chosen at random, apart from its cell's others", "charges": [{"charge": "+1", "start": {"hydrogen_is": "a hydroxyl", "hydrogen": [{"nearest_O_Å": 0.971, "next_O_Å": 2.02, "between_those_O_Å": 2.95, "nearest_O's_metals": "Ga at 1.88 Å (5 O), Ga at 1.88 Å (4 O)", "Bader_charge_e": 0.63}]}, "search": "31 relaxations at neighbouring places, 34 NEBs and 41 saddles", "hops": [{"hop": "the proton moves to another O", "saddles_on_the_way": 2, "H_moves_Å": [1.57], "film's_change": {"furthest_move": "In by 1.31 Å", "move_over_0.5_Å": "1 In and 2 O", "bonds_broken": "1 In–O and 2 Ga–O", "bonds_made": "1 In–O"}, "saddle": {"its_unstable_mode_moves_most": "H", "hydrogen": [{"nearest_O_Å": 0.986, "next_O_Å": 1.85, "between_those_O_Å": 2.8, "nearest_O's_metals": "Ga at 1.87 Å (4 O), Ga at 1.89 Å (5 O)", "Bader_charge_e": 0.63}], "atoms_within_3.5_Å_of_the_moving_H_xyz": "H 0.00 0.00 0.00; O 0.43 0.83 0.32; O -1.26 -1.35 -0.17; O 1.39 -1.46 -1.25; Ga 0.00 2.20 -0.91; Ga 0.26 -2.40 -0.08; Ga 0.64 1.10 2.15; In -2.19 -0.57 1.51; O 0.85 -2.05 1.63; O -0.95 1.58 -2.35; O -1.15 1.13 2.61; O 1.45 1.71 -2.19; O -1.61 2.93 -0.02", "imaginary_wavenumber_cm⁻¹": 99}, "end": {"hydrogen_is": "a hydroxyl", "hydrogen": [{"nearest_O_Å": 1.039, "next_O_Å": 1.48, "between_those_O_Å": 2.5, "nearest_O's_metals": "Ga at 1.88 Å (4 O), In at 2.14 Å (5 O)", "Bader_charge_e": 0.63}]}, "end_over_the_start_eV": {"r²SCAN": 0.48, "HSE06": 0.46, "DD-PBE0": 0.5, "HISS": 0.54, "HSE06, relaxed": 0.45}, "barrier_eV": {"r²SCAN": 0.81, "HSE06": 0.83, "DD-PBE0": 0.88, "HISS": 0.92, "HSE06, relaxed": 0.82}, "barrier's_range_across_methods": {"eV": 0.11, "percent_of_their_mean": 13}, "zero-point_change_eV": -0.04, "rates": {"100 °C": {"prefactor_THz": 41.0, "log10_of_the_rate_per_second": {"r²SCAN": 2.7, "HSE06": 2.4, "DD-PBE0": 1.8, "HISS": 1.1, "HSE06, relaxed": 2.5}, "range_in_decades": 1.5, "H's_rate_over_D's": 1.1}, "250 °C": {"prefactor_THz": 34.0, "log10_of_the_rate_per_second": {"r²SCAN": 5.7, "HSE06": 5.5, "DD-PBE0": 5.1, "HISS": 4.6, "HSE06, relaxed": 5.6}, "range_in_decades": 1.1, "H's_rate_over_D's": 1.1}, "400 °C": {"prefactor_THz": 30.0, "log10_of_the_rate_per_second": {"r²SCAN": 7.4, "HSE06": 7.3, "DD-PBE0": 6.9, "HISS": 6.6, "HSE06, relaxed": 7.3}, "range_in_decades": 0.9, "H's_rate_over_D's": 1.1}}}, {"hop": "the proton moves to another O", "saddles_on_the_way": 3, "H_moves_Å": [1.77], "film's_change": {"furthest_move": "In by 1.65 Å", "move_over_0.5_Å": "1 In", "bonds_broken": "2 In–O and 1 Ga–O", "bonds_made": "2 In–O and 1 Ga–O"}, "saddle": {"its_unstable_mode_moves_most": "H", "hydrogen": [{"nearest_O_Å": 1.168, "next_O_Å": 1.32, "between_those_O_Å": 2.48, "nearest_O's_metals": "Ga at 1.96 Å (4 O), Ga at 1.99 Å (4 O), Ga at 2.01 Å (4 O)", "Bader_charge_e": 0.63}], "atoms_within_3.5_Å_of_the_moving_H_xyz": "H 0.00 0.00 0.00; O 0.04 -1.15 0.19; O 0.13 1.23 -0.46; Ga 1.94 -1.12 0.68; Ga -0.54 -1.86 -1.58; Ga -0.85 1.14 -2.06; O -1.35 0.70 2.07; O 2.69 0.29 -0.17; Ga 1.83 2.03 -0.55; Ga -1.60 2.11 0.91; O -2.30 1.63 -0.72; O -1.55 -0.56 -2.40; Ga -1.10 -2.34 1.35; O 1.14 -1.94 -2.32; O 2.16 -0.49 2.40; O -2.78 -1.66 1.27", "imaginary_wavenumber_cm⁻¹": 806}, "end": {"hydrogen_is": "a hydroxyl", "hydrogen": [{"nearest_O_Å": 0.985, "next_O_Å": 1.87, "between_those_O_Å": 2.83, "nearest_O's_metals": "Ga at 1.90 Å (5 O), Ga at 1.90 Å (5 O)", "Bader_charge_e": 0.62}]}, "end_over_the_start_eV": {"r²SCAN": 0.65, "HSE06": 0.67, "DD-PBE0": 0.69, "HISS": 0.68, "HSE06, relaxed": 0.65}, "barrier_eV": {"r²SCAN": 1.02, "HSE06": 1.09, "DD-PBE0": 1.15, "HISS": 1.19, "HSE06, relaxed": 1.07}, "barrier's_range_across_methods": {"eV": 0.17, "percent_of_their_mean": 15}, "zero-point_change_eV": -0.15, "other_saddles_that_slow_it": [{"over_r²SCAN's_highest_eV": {"r²SCAN": -0.17, "HSE06": -0.17, "DD-PBE0": -0.17, "HISS": -0.16}, "imaginary_wavenumber_cm⁻¹": 524, "zero-point_change_eV": -0.15, "prefactor_THz": {"100 °C": 790.0, "250 °C": 270.0, "400 °C": 150.0}}], "rates": {"100 °C": {"prefactor_THz": 4800.0, "log10_of_the_rate_per_second": {"r²SCAN": 1.8, "HSE06": 1.0, "DD-PBE0": 0.2, "HISS": -0.5, "HSE06, relaxed": 1.2}, "range_in_decades": 2.3, "H's_rate_over_D's": 3.9}, "250 °C": {"prefactor_THz": 1300.0, "log10_of_the_rate_per_second": {"r²SCAN": 5.2, "HSE06": 4.6, "DD-PBE0": 4.0, "HISS": 3.6, "HSE06, relaxed": 4.8}, "range_in_decades": 1.6, "H's_rate_over_D's": 2.7}, "400 °C": {"prefactor_THz": 690.0, "log10_of_the_rate_per_second": {"r²SCAN": 7.1, "HSE06": 6.6, "DD-PBE0": 6.1, "HISS": 5.8, "HSE06, relaxed": 6.7}, "range_in_decades": 1.3, "H's_rate_over_D's": 2.2}}, "notes": ["Its rates, and H's over D's (in r²SCAN), count the other saddle given too, while the barrier and the prefactor beside them are those of r²SCAN's highest alone. A height over it is from single points at both saddles, as the search left them, with spin tested only at a narrow gap. Relaxed HSE06 takes HSE06's."]}, {"hop": "the proton moves to another O", "saddles_on_the_way": 2, "H_moves_Å": [1.87], "film's_change": {"furthest_move": "In by 1.69 Å", "move_over_0.5_Å": "1 In", "bonds_broken": "2 In–O and 1 Ga–O", "bonds_made": "2 In–O and 1 Ga–O"}, "saddle": {"its_unstable_mode_moves_most": "H", "hydrogen": [{"nearest_O_Å": 1.24, "next_O_Å": 1.25, "between_those_O_Å": 2.48, "nearest_O's_metals": "Ga at 1.93 Å (4 O), In at 2.26 Å (6 O), In at 2.26 Å (6 O)", "Bader_charge_e": 0.62}], "atoms_within_3.5_Å_of_the_moving_H_xyz": "H 0.00 0.00 0.00; O 1.06 -0.61 0.21; O -1.14 0.50 -0.07; Ga -1.38 0.90 1.70; Ga 1.13 -1.42 -1.54; O -0.65 -1.78 -1.86; In 0.53 -1.83 2.04; O -0.32 -0.04 2.83; Ga -1.90 1.68 -1.33; O -1.24 -2.36 1.07; O 1.71 2.28 -0.83; O 2.02 0.04 -2.20; O -0.50 1.29 -2.70; O -0.24 2.43 1.81; In 2.97 0.57 0.34; Ga 0.41 3.13 0.25; Ga -1.77 -2.68 -0.66; Ga 1.23 1.83 -2.65", "imaginary_wavenumber_cm⁻¹": 1038}, "end": {"hydrogen_is": "a hydroxyl", "hydrogen": [{"nearest_O_Å": 0.972, "next_O_Å": 2.56, "between_those_O_Å": 3.42, "nearest_O's_metals": "Ga at 2.04 Å (4 O), In at 2.27 Å (6 O), In at 2.36 Å (6 O)", "Bader_charge_e": 0.57}]}, "end_over_the_start_eV": {"r²SCAN": 0.68, "HSE06": 0.74, "DD-PBE0": 0.77, "HISS": 0.77, "HSE06, relaxed": 0.72}, "barrier_eV": {"r²SCAN": 1.08, "HSE06": 1.2, "DD-PBE0": 1.29, "HISS": 1.42, "HSE06, relaxed": 1.19}, "barrier's_range_across_methods": {"eV": 0.34, "percent_of_their_mean": 27}, "zero-point_change_eV": -0.19, "rates": {"100 °C": {"prefactor_THz": 29000.0, "log10_of_the_rate_per_second": {"r²SCAN": 1.9, "HSE06": 0.3, "DD-PBE0": -0.9, "HISS": -2.7, "HSE06, relaxed": 0.3}, "range_in_decades": 4.6, "H's_rate_over_D's": 5.3}, "250 °C": {"prefactor_THz": 5400.0, "log10_of_the_rate_per_second": {"r²SCAN": 5.3, "HSE06": 4.2, "DD-PBE0": 3.3, "HISS": 2.1, "HSE06, relaxed": 4.2}, "range_in_decades": 3.2, "H's_rate_over_D's": 3.2}, "400 °C": {"prefactor_THz": 2400.0, "log10_of_the_rate_per_second": {"r²SCAN": 7.3, "HSE06": 6.4, "DD-PBE0": 5.7, "HISS": 4.8, "HSE06, relaxed": 6.5}, "range_in_decades": 2.5, "H's_rate_over_D's": 2.5}}, "notes": ["Its prefactor is unusually large, as the modes are much softer at the saddle. The harmonic rate may be too high, or another of its saddles may limit it."]}]}, {"charge": "−1", "start": {"hydrogen_is": "H on metal", "hydrogen": [{"nearest_O_Å": 2.556, "its_metals": "Ga at 1.54 Å (3 O)", "Bader_charge_e": -0.37}]}, "search": "22 relaxations at neighbouring places, 14 NEBs and 15 saddles", "ionising": "It can give electrons to the conduction band, as it becomes a hydroxyl. In r²SCAN the lowest such way found has its top 1.96 eV over the start. That is only an upper bound, and has no rate, since the band lies well over its true edge at this k-point.", "hops": [{"hop": "H moves among the metals", "saddles_on_the_way": 1, "H_moves_Å": [3.0], "film's_change": {"furthest_move": "Ga by 1.09 Å", "move_over_0.5_Å": "1 Ga and 1 O", "bonds_made": "2 Ga–O"}, "saddle": {"its_unstable_mode_moves_most": "H", "hydrogen": [{"nearest_O_Å": 2.443, "its_metals": "Ga at 1.69 Å (4 O), Ga at 2.14 Å (4 O)", "Bader_charge_e": -0.47}], "atoms_within_3.5_Å_of_the_moving_H_xyz": "H 0.00 0.00 0.00; Ga 0.79 -1.50 0.08; Ga -2.01 0.37 -0.65; O -0.91 -2.14 0.75; O 2.44 -0.39 0.00; O -2.11 0.62 1.15; O -1.38 -0.48 -2.16; Ga -1.54 -1.00 1.98; O 1.31 0.45 -2.53; O 0.48 -2.40 -1.55; Ga 0.36 -1.19 -2.93; Ga 2.89 0.32 -1.57; O 0.00 2.95 -1.70; O 1.94 -2.63 1.10", "imaginary_wavenumber_cm⁻¹": 130}, "end": {"hydrogen_is": "H on metal", "hydrogen": [{"nearest_O_Å": 2.377, "its_metals": "Ga at 1.60 Å (4 O), Ga at 1.97 Å (4 O)", "Bader_charge_e": -0.43}]}, "end_over_the_start_eV": {"r²SCAN": 0.08, "HSE06": 0.08, "DD-PBE0": 0.1, "HISS": 0.16, "HSE06, relaxed": 0.09}, "barrier_eV": {"r²SCAN": 0.73, "HSE06": 0.74, "DD-PBE0": 0.74, "HISS": 0.8, "HSE06, relaxed": 0.74}, "barrier's_range_across_methods": {"eV": 0.08, "percent_of_their_mean": 10}, "zero-point_change_eV": -0.04, "rates": {"100 °C": {"prefactor_THz": 10.0, "log10_of_the_rate_per_second": {"r²SCAN": 3.2, "HSE06": 3.1, "DD-PBE0": 3.0, "HISS": 2.2, "HSE06, relaxed": 3.0}, "range_in_decades": 1.0, "H's_rate_over_D's": 1.3}, "250 °C": {"prefactor_THz": 7.7, "log10_of_the_rate_per_second": {"r²SCAN": 5.9, "HSE06": 5.8, "DD-PBE0": 5.7, "HISS": 5.2, "HSE06, relaxed": 5.7}, "range_in_decades": 0.7, "H's_rate_over_D's": 1.2}, "400 °C": {"prefactor_THz": 6.7, "log10_of_the_rate_per_second": {"r²SCAN": 7.4, "HSE06": 7.3, "DD-PBE0": 7.3, "HISS": 6.8, "HSE06, relaxed": 7.3}, "range_in_decades": 0.6, "H's_rate_over_D's": 1.2}}}, {"hop": "H moves among the metals, but ends on the same ones", "saddles_on_the_way": 1, "H_moves_Å": [2.36], "film's_change": {"furthest_move": "O by 1.82 Å", "move_over_0.5_Å": "5 O and 3 Ga", "bonds_broken": "1 Ga–O", "bonds_made": "4 Ga–O"}, "saddle": {"its_unstable_mode_moves_most": "H", "hydrogen": [{"nearest_O_Å": 2.346, "its_metals": "Ga at 1.55 Å (3 O)", "Bader_charge_e": -0.36}], "atoms_within_3.5_Å_of_the_moving_H_xyz": "H 0.00 0.00 0.00; Ga -1.48 0.38 -0.25; O -0.30 -0.05 -2.33; O -1.75 0.47 1.64; O -0.16 -2.25 1.15; Ga 1.54 -2.13 0.44; Ga -0.96 -1.11 2.32; O 2.82 -0.73 0.46; O 0.93 -2.58 -1.25; O -2.12 1.61 -1.51; O 2.15 0.23 -2.21; O 0.51 2.75 -1.33; Ga 1.06 -1.35 -2.66; Ga 0.87 1.53 -2.76; O -3.25 -0.60 -0.26; O -0.35 2.89 1.74", "imaginary_wavenumber_cm⁻¹": 91}, "end": {"hydrogen_is": "H on metal", "hydrogen": [{"nearest_O_Å": 2.459, "its_metals": "Ga at 1.53 Å (3 O)", "Bader_charge_e": -0.38}]}, "end_over_the_start_eV": {"r²SCAN": 0.38, "HSE06": 0.34, "DD-PBE0": 0.31, "HISS": 0.3, "HSE06, relaxed": 0.33}, "barrier_eV": {"r²SCAN": 0.79, "HSE06": 0.75, "DD-PBE0": 0.74, "HISS": 0.76, "HSE06, relaxed": 0.77}, "barrier's_range_across_methods": {"eV": 0.05, "percent_of_their_mean": 7}, "zero-point_change_eV": 0.01, "rates": {"100 °C": {"prefactor_THz": 0.19, "log10_of_the_rate_per_second": {"r²SCAN": 0.6, "HSE06": 1.1, "DD-PBE0": 1.3, "HISS": 1.0, "HSE06, relaxed": 0.9}, "range_in_decades": 0.7, "H's_rate_over_D's": 1.1}, "250 °C": {"prefactor_THz": 0.19, "log10_of_the_rate_per_second": {"r²SCAN": 3.6, "HSE06": 4.0, "DD-PBE0": 4.2, "HISS": 3.9, "HSE06, relaxed": 3.9}, "range_in_decades": 0.5, "H's_rate_over_D's": 1.1}, "400 °C": {"prefactor_THz": 0.19, "log10_of_the_rate_per_second": {"r²SCAN": 5.3, "HSE06": 5.6, "DD-PBE0": 5.7, "HISS": 5.6, "HSE06, relaxed": 5.5}, "range_in_decades": 0.4, "H's_rate_over_D's": 1.1}}}]}], "note_on_the_runs": "A run of rough relaxations has up to four, with the time of all and the steps of the longest.", "run_times": ["rough r²SCAN relaxations of a search, in our DFT code, 16 runs (181 atoms): 261 to 951 s each on 4 vCPUs (AMD EPYC, Intel Xeon).", "rough r²SCAN bands, with their saddles and descents, in our DFT code, 31 runs (181 atoms): 227 to 7,147 s each on 8 vCPUs (AMD EPYC, Intel Xeon).", "rough r²SCAN bands, with their saddles and descents, in our DFT code, 17 runs (181 atoms): 386 to 5,655 s each on 4 vCPUs (AMD EPYC, Intel Xeon).", "r²SCAN saddle search and single point, in our DFT code, 6 runs (181 atoms): 241 to 965 s each on 8 vCPUs (AMD EPYC, Intel Xeon).", "single points in HSE06, DD-PBE0, HISS, with the search for lower states, in our DFT code, 10 runs (181 atoms): 42 to 73 s each on one H100.", "HSE06 saddle search and single point, in our DFT code, 5 runs (181 atoms): 30 to 46 s each on one H100.", "r²SCAN relaxation and single point, in our DFT code, 5 runs (181 atoms): 182 to 641 s each on 8 vCPUs (AMD EPYC, Intel Xeon).", "HSE06 relaxation and single point, in our DFT code, 5 runs (181 atoms): 26 to 39 s each on one H100.", "the whole cell's rough r²SCAN force constants, by finite differences, in our DFT code, 8 runs (181 atoms): 194 to 242 s each on one H100.", "single points in r²SCAN, HSE06, DD-PBE0, HISS, with the search for lower states, in our DFT code, 2 runs (181 atoms): 43 to 52 s each on one H100."]}